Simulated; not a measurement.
{"formula": "Be4Si2O7(OH)2", "space_group": "Cmc2_1", "property": "the elastic constants, and the bulk, shear and Young's moduli", "method": {"name": "small strains, starting from the crystal as relaxed in BEEF-vdW", "program": "VASP 6.6.1", "run_in": "BEEF-vdW", "as_run": ["VASP strained the relaxed crystal, in BEEF-vdW."], "in_general": "The cell is strained slightly along each independent direction, its atoms are relaxed, and the elastic constants are read from the stresses, in the ground state's own method and magnetic order. The moduli are Hill's means for a dense polycrystal at 0 K. They say how a perfect crystal gives at first, and nothing of when it yields or breaks. Our DFT code, VASP or ABINIT gives the forces and stresses, and our own scripts fit the constants to them. Outside our DFT code they also relax the atoms, and they correct VASP's stress for its cutoff."}, "notes": ["VASP strained the relaxed crystal, in BEEF-vdW."], "values": {"bulk_modulus_in_GPa": 78, "shear_modulus_in_GPa": 75, "Young's_modulus_in_GPa": 170}, "structure": {"cell": {"a": 8.823, "b": 15.489, "c": 4.632}, "sites": [["Be", "8b", 0.1742, 0.0519, 0], ["Be", "8b", 0.1744, 0.2803, 0.4952], ["H", "4a", 0, 0.1302, 0.8011], ["H", "4a", 0, 0.2018, 0.2885], ["Si", "8b", 0.1749, 0.3852, 0.997], ["O", "4a", 0, 0.0855, 0.9455], ["O", "4a", 0, 0.246, 0.4351], ["O", "4a", 0, 0.4139, 0.9386], ["O", "8b", 0.2083, 0.2912, 0.8443], ["O", "8b", 0.2124, 0.043, 0.3492], ["O", "8b", 0.2117, 0.3754, 0.3423]], "relaxed_in": "BEEF-vdW", "starting_structure": "a measured one from the Crystallography Open Database"}, "notes_on_the_results": {"notes": ["Elastic constants in GPa (atoms relaxed under strains of about 1%, x along a and y in the plane of a and b): C₁₁ = 222, C₁₂ = 17.5, C₁₃ = 26.8, C₂₂ = 143, C₂₃ = 18.2, C₃₃ = 230, C₄₄ = 90.4, C₅₅ = 55.9, C₆₆ = 61.1.", "A polycrystal, by Hill's mean: bulk modulus 78.1 GPa, shear modulus 74.8 GPa, Young's modulus 170 GPa, Poisson's ratio 0.14."]}, "run_times": {"this_calculation": ["The learned potential PET-OMat, finite-difference Hessian to precondition DFT's relaxation, 7 runs (34 atoms): 15 to 23 s each on 4 vCPUs (AMD EPYC), summing to 2.5 min.", "VASP, BEEF-vdW relaxation in a fixed cell for the elastic constants, 7 runs (34 atoms, 64 k-points): from 6.7 min (4 steps) to 16 min (7 steps) on 32 vCPUs, summing to 79 min.", "Together these used 43 vCPU-hours."]}}